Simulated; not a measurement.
{"formula": "BaCo(SeO3)2", "space_group": "C2/c", "property": "electric field gradients and quadrupole couplings", "method": {"name": "r²SCAN+U (U = 2.3 eV on Co)", "program": "dft", "known_error": "In our tests on 74 crystals, none a known magnet or with a U, 83 quadrupole couplings lay typically 10% from the measured ones, but small ones can be far off, and in four salts with nearly degenerate d orbitals Fe's Mössbauer splittings were mostly 1.6 to 3 times too large."}, "notes": ["The gradients are for atoms at rest. Vzz is the tensor's principal value of largest size. A coupling is the size of eQVzz/h, for the isotope's tabulated quadrupole moment Q (Stone, IAEA, INDC(NDS)-0833, 2021). A site's number counts its element's sites in the structure's order.", "The gradients are those of the magnetic state, whose order, uneven filling of the orbitals or slight distortion can give a site a gradient or an asymmetry that the structure's symmetry forbids. Where it makes a site's atoms differ, the largest is given. An NQR line leaves out the hyperfine field of that order, which would split it.", "The remaining notes are on the crystal's structure and ground state.", "In our tests on oxides, the gap in r²SCAN with a U missed measured ones by 0.5 eV on average, and was about as often too wide as too narrow.", "r²SCAN+U can choose the wrong magnetic order, or give one to a crystal that really has none."], "caution": "Some of these results are doubtful; see the notes after them.", "structure": {"cell": {"a": 7.894, "b": 5.291, "c": 15.915, "beta": 95.13}, "sites": [["Ba", "4e", 0, 0.0238, 0.25], ["Co", "4a", 0, 0, 0], ["Se", "8f", 0.1492, 0.4994, 0.4074], ["O", "8f", 0.0386, 0.2232, 0.9034], ["O", "8f", 0.0094, 0.2831, 0.0844], ["O", "8f", 0.1843, 0.4678, 0.3057]], "relaxed_in": "r²SCAN+U (U = 2.3 eV on Co)", "starting_structure": "a calculated one from the Open Quantum Materials Database"}, "values": {"sites": {"Ba": {"Vzz_1e21_V_per_m2": -8.92, "asymmetry": 0.29, "isotope": "137Ba", "quadrupole_coupling_size_MHz": 50.9, "highest_NQR_line_MHz": 25.8}, "Co": {"Vzz_1e21_V_per_m2": -5.72, "asymmetry": 0.93, "Vzz_axis": "at 65° to its shortest bond (to O)", "isotope": "59Co", "quadrupole_coupling_size_MHz": 58.1, "highest_NQR_line_MHz": 11.3}, "Se": {"Vzz_1e21_V_per_m2": -32.7, "asymmetry": 0.11}, "O1": {"Vzz_1e21_V_per_m2": 13.7, "asymmetry": 0.17, "isotope": "17O", "quadrupole_coupling_size_MHz": 8.5, "highest_NQR_line_MHz": 2.53}, "O2": {"Vzz_1e21_V_per_m2": 13.8, "asymmetry": 0.19, "isotope": "17O", "quadrupole_coupling_size_MHz": 8.53, "highest_NQR_line_MHz": 2.54}, "O3": {"Vzz_1e21_V_per_m2": 14.6, "asymmetry": 0.14, "isotope": "17O", "quadrupole_coupling_size_MHz": 9.01, "highest_NQR_line_MHz": 2.69}}}, "ground_state": {"method": "r²SCAN+U", "program": "dft", "energy_above_hull_meV_per_atom": 44, "magnetic_order": "antiferromagnetic"}, "notes_on_the_results": {"notes": ["By Löwdin's projections, Co's d orbitals hold 7.24 electrons, and dxy + dx²−y² − (dxz + dyz)/2 − dz² is −0.31, with z along the axis of Vzz. These counts move charge from anions to cations, so they compare only between sites with like neighbours, and to about 0.03 electron. A positive imbalance makes Vzz more positive, but uneven p orbitals, which aren't counted, often outweigh it.", "Where the asymmetry is near 1, Vzz's sign and axis say little.", "The remaining notes are on the crystal's structure and ground state.", "The crystal lies 44 meV per atom above another structure of this formula, one from the Materials Project in space group Pnma.", "The electrons with a U may settle in several states, and this is the lowest that a search found in this cell."]}, "run_times": {"this_property": ["r²SCAN+U single point with electric field gradients (40 atoms, 64 k-points, spin-polarised): 1.7 min on 16 vCPUs (AMD EPYC).", "r²SCAN+U single point (40 atoms, 64 k-points, spin-polarised): 2.9 min on 16 vCPUs (AMD EPYC).", "Together these used 75 vCPU-minutes."]}}